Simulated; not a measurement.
{"formula": "Ca3Au4Ge2", "space_group": "C2/m", "property": "optical response and colour of a metal", "method": {"name": "r²SCAN", "program": "dft", "known_error": "In our tests on 21 metals, its reflectance near 633 nm missed the measured one by 4 percentage points in the median, but by 19 to 28 in copper, TiN and AuAl₂, and in an earlier test by 38 in VN."}, "notes": ["The spectrum is that of independent particles, without local fields or spin–orbit coupling. The free electrons' damping isn't calculated, but taken as 0.1 eV. The transitions between bands are smeared by 0.1 eV, and their lifetimes, which would smooth peaks and dips, are left out.", "A reflectance is a flat surface's at normal incidence, and the colour is that of its mirror reflection in daylight. They and ε are means over polarisations. The film is free-standing and has that mean ε, and the sunlight is AM1.5G. The sphere is far smaller than the wavelength, and a value for a range is a mean over photon energy.", "r²SCAN puts the filled d bands of Au too high, so any transitions from them begin too low, in a true metal by some tenths of an eV.", "The lowest plasmon is taken as the first energy at which ε₁ rises through zero with an ε₂ under 2, or under 5 if that zero is sharp. The strongest peak of energy loss can lie far higher. Over 8 eV ε₁ often grazes zero, so the plasmon can be many eV wide, and another zero could have counted. Its energy hasn't been tested against measurement."], "structure": {"cell": {"a": 10.68, "b": 4.54, "c": 8.784, "beta": 112.94}, "sites": [["Ca", "2a", 0, 0, 0], ["Ca", "4i", 0.3562, 0, 0.3142], ["Au", "4i", 0.0917, 0, 0.4127], ["Au", "4i", 0.2822, 0, 0.9316], ["Ge", "4i", 0.3499, 0, 0.6812]], "relaxed_in": "r²SCAN", "starting_structure": "a calculated one from the Alexandria database"}, "values": {"unscreened_plasma_energy_of_free_electrons_eV": 3.88, "least_unscreened_plasma_energy_over_polarisations_eV": 2.78, "polarisation_of_plasmon_and_onset": "in the direction in which the crystal conducts best", "lowest_plasmon_eV": 12.02, "interband_onset_eV": null, "reflectance_percent": {"450 nm": 47, "550 nm": 53, "633 nm": 56, "650 nm": 57}, "permittivity_at_633_nm": {"ε1": -3.4, "ε2": 16}, "interband_ε2": {"0.5 eV": 58, "0.75 eV": 34, "1 eV": 25, "1.25 eV": 23, "1.5 eV": 20, "2 eV": 16, "3 eV": 8.5, "5 eV": 5.9}, "plasmonic_quality_−ε1/ε2_at_633_nm": 0.21, "colour_CIELAB": {"L*": 78, "a*": 1, "b*": 5, "C*": 5}, "sunlight_absorbed_by_an_opaque_piece_percent": 42, "daylight_through_a_10_nm_film_percent": 32, "width_of_hyperbolic_range_eV": 0.0, "absorption_of_a_small_sphere_in_water_um2_per_um3": {"400 to 700 nm": 23, "700 to 1350 nm": 5.9}, "mean_interband_ε2_from_800_to_2500_nm": 30}, "ground_state": {"method": "r²SCAN", "program": "dft", "energy_above_hull_meV_per_atom": 40, "magnetic_order": "none"}, "notes_on_the_results": {"notes": ["The free electrons' plasma energy is 3.88 eV (4.9 along b, 3.6 at 16° from c and 2.8 at 39° from a). The plasmon is given for light polarised in the direction in which the crystal conducts best. That polarisation's ε₁ first rises through zero at 1.62 eV, but with an ε₂ of 17 that is too damped to count as a plasmon. The lowest zero that is sharp, or has little loss, is the plasmon at 12.02 eV.", "For light polarised in the direction in which the crystal conducts best, the ε₂ of the transitions between bands is already over 1 at 0.3 eV, the lowest energy that is looked at, so no onset is given. A clear window, in which it stays under 1 just above the plasmon, is looked for only where the plasmon lies under 5 eV.", "The absorption of a small sphere of it in water has no strong, clear peak between 0.5 and 5 eV, but rises to 68 μm² per μm³ by 5 eV. The sphere's plasmon needs ε₁ near −3.5 and a small ε₂.", "From 3.50 eV to 6.31 eV, ε₁ is negative for one polarisation and positive for another, and that is the widest of several such stretches. But to count as hyperbolic it has to be larger in size than ε₂ in both, and no such range is 0.05 eV wide. Within that stretch it comes nearest at 5.56 eV, where ε is −1.6 + 6.2i along b and 0.87 + 5.3i at 37° from a."]}, "run_times": {"this_property": ["r²SCAN single point with independent-particle optics (9 atoms, 288 k-points, 140 bands, k·p interpolation between the k-points): 2.9 min on 4 vCPUs (AMD EPYC)."]}}